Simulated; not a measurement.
{"formula": "Rb2Na(O2)4", "space_group": "C2/m", "property": "a calculation that gave no result", "of": {"calculation": "a sum over the Fermi surface"}, "method": {"name": "a sum over the Fermi surface, for the crystal as relaxed in r²SCAN", "program": "dft"}, "notes": ["The remaining notes are on the crystal's structure and ground state.", "The crystal's structure is within 0.1 Å of space group Immm.", "r²SCAN can give a metal moments that are too large, or that the real one lacks, and can choose the wrong order."], "caution": "The crystal's structure or ground state is in some doubt; see the notes after the results.", "structure": {"cell": {"a": 18.295, "b": 4.653, "c": 4.594, "beta": 104.62}, "sites": [["Rb", "4i", 0.3603, 0, 0.3579], ["Na", "2a", 0, 0, 0], ["O", "4i", 0.0376, 0, 0.5384], ["O", "4i", 0.4627, 0, 0.9582], ["O", "8j", 0.193, 0.1372, 0.2012]], "relaxed_in": "r²SCAN", "starting_structure": "a calculated one from the Alexandria database"}, "ground_state": {"method": "r²SCAN", "program": "dft", "energy_above_hull_meV_per_atom": 0, "magnetic_order": "ferromagnetic", "kind_of_order_is_decided_in_this_method": false}, "notes_on_the_results": {"notes": ["The sums over the Fermi surface didn't settle. Its pockets are too small for the densest k-meshes that were used.", "The remaining notes are on the crystal's structure and ground state.", "The crystal's relaxation moved far from the starting structure.", "The magnetic order is undecided, since the lowest states are too close to rank with confidence.", "The crystal's O₂ or O₃ groups have unpaired electrons, which r²SCAN spreads into a band. The superoxides of K, Rb and Cs are really insulators (Kováčik et al., 2012, arXiv:1206.1423), and this crystal may well be one too."]}, "run_times": {"this_calculation": ["r²SCAN single point with band energies, 21 runs (11 atoms, 540 k-points, spin-polarised): from 27 s (bands at 304 k-points) to 90 s (bands at 1,429 k-points) on 16 vCPUs (Intel Xeon), summing to 19 min.", "BoltzTraP2, band interpolation and Boltzmann transport, 4 runs (11 atoms, 6 bands): from 2 s (109 irreducible k-points) to 22 s (2,342 irreducible k-points) on 4 vCPUs (AMD EPYC), summing to 30 s.", "BoltzTraP2, band interpolation and Boltzmann transport, 2 runs (11 atoms, 6 bands): 2.1 min (7,082 irreducible k-points) and 14 min (15,718 irreducible k-points) on 32 vCPUs (Intel Xeon).", "Together these used 14 vCPU-hours."]}}